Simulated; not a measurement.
{"formula": "CoMnFeO4", "space_group": "P4_122", "property": "refractive index and optical absorption", "method": {"name": "r²SCAN+U by independent particles, moved to HSE06's gap, without excitons, local fields, phonons or spin–orbit coupling", "program": "dft", "known_error": "We have no test on magnets, and in our tests on 54 other crystals with direct gaps over 1.2 eV, it missed the refractive index measured below the gap by 3% on average."}, "notes": ["HSE06 can hold up moments and open a false gap in a compound that is really a metal, as many with one d electron or a mixed valence are.", "The onsets share the error of HSE06's gap. In our tests on 44 magnetic insulators of 3d metals, HSE06 missed the measured gap, mostly an edge of absorption, by 0.7 eV on average, and was usually too wide.", "Coordinates of k are in the reciprocal axes of the conventional cell.", "The remaining notes are on the crystal's structure and ground state.", "In our tests on oxides, the gap in r²SCAN with a U missed measured ones by 0.5 eV on average, and was about as often too wide as too narrow.", "r²SCAN+U can choose the wrong magnetic order, or give one to a crystal that really has none."], "caution": "Some of these results are doubtful; see the notes after them.", "values": {"refractive_index_at_long_wavelengths": 2.2, "electronic_permittivity": 4.83, "refractive_index_at_589_nm": 2.34, "refractive_index_at_589_nm_by_polarisation": {"across c": 2.43, "along c": 2.16}, "birefringence_at_long_wavelengths": 0.2, "birefringence_at_589_nm": 0.27, "abbe_number": null, "onset_of_direct_absorption_at_1_per_μm_eV": 2.35, "onset_above_band_gap_eV": 0.64, "onset_of_direct_absorption_at_10_per_μm_eV": 3.29, "direct_absorption_at_589_nm_per_μm": 0.079, "efficiency_of_an_ideal_solar_cell_0.5_μm_thick_by_direct_absorption_percent": 11.2}, "structure": {"cell": {"a": 5.856, "c": 8.82}, "sites": [["Co", "4c", 0.2462, 0.2462, 0.375], ["Mn", "4a", 0, 0.2524, 0], ["Fe", "4b", 0.5, 0.2493, 0], ["O", "8d", 0.0285, 0.2443, 0.7516], ["O", "8d", 0.2453, 0.4825, 0.9873]], "relaxed_in": "r²SCAN+U (U = 2.3 eV on Co, 1.7 eV on Mn and 2.5 eV on Fe)", "starting_structure": "a calculated one from the Open Quantum Materials Database"}, "ground_state": {"method": "r²SCAN+U", "program": "dft", "energy_above_hull_meV_per_atom": 23, "magnetic_order": "ferrimagnetic", "kind_of_order_is_decided_in_this_method": false}, "notes_on_the_results": {"notes": ["Every transition is moved up by 1.30 eV, which makes the least direct gap 2.07 eV, as in HSE06. The band gap in HSE06 is 1.71 eV, and without a phonon or the flip of a spin nothing is absorbed between the two.", "The transition across r²SCAN+U's least direct gap, at a point near k = (0.5, 0.5, 0.09), is forbidden or nearly so: its Kane energy 2|p|²/m is under 0.01 eV. No transition at that point up to 3.0 eV higher has a mean Kane energy of 1 eV.", "The polarisations' onsets lie close together: their spread, from where one reaches 1 per μm to where all do, is 0.05 eV.", "Up to 9 eV, the mean ε₂, smoothed by 0.1 eV, has peaks of 2.3 at 3.4 eV and 5.8 at 6.4 eV.", "Light of 589 nm lies above the direct gap, so the index there is the real part of a complex one, which we haven't tested and which can change fast with the wavelength. The mean index rises by 0.1115 from 656 to 486 nm, for an Abbe number of 12.0, which doesn't count, since the crystal absorbs at or near those wavelengths.", "Sunlight (AM1.5G) offers 22.2 mA/cm² above the band gap of 1.71 eV, of which a film 500 nm thick on a mirror, with no reflection at its front, absorbs 8.8 by direct transitions. With only the radiative loss of a perfect absorber with that gap, a film's efficiency would be 11.2%. That is as uncertain as the absorption near the edge.", "The shift exceeds the gap that it corrects, so the strength of the absorption near the edge is uncertain. Where that absorption is strong, the index is uncertain too, even at long wavelengths. In a magnet one shift for all transitions is crude, and those within an ion's own shell, which colour many such crystals, are missing.", "The remaining notes are on the crystal's structure and ground state.", "The magnetic order is undecided, since the lowest states are too close to rank with confidence.", "In rougher runs, whose k-points may differ, another magnetic order lies only 0.9 meV per Co or Mn or Fe atom above the one that is given, and has a gap in r²SCAN+U that is about 0.4 eV wider."]}, "run_times": {"this_property": ["HSE06 single point with band energies (28 atoms, 32 k-points, bands at 1 k-point, spin-polarised): 93 s on 16 vCPUs (AMD EPYC).", "r²SCAN+U single point with independent-particle optics (28 atoms, 150 k-points, 75-point k-mesh for the optics, 288 bands, k·p interpolation between the k-points, spin-polarised): 1.9 min on 16 vCPUs (AMD EPYC).", "r²SCAN+U single point with independent-particle optics (28 atoms, 150 k-points, 1 k-point for the optics, 95 empty bands, spin-polarised): 2.2 min on 16 vCPUs (AMD EPYC).", "Together these used 91 vCPU-minutes."]}}